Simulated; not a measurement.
{"material": "amorphous Ge₅₀Ta₅₀ oxide", "family": "optical oxide films and glasses", "design": {"base": "Ta", "second": "Ge", "second_percent": 50, "third": null, "third_percent": 0, "fourth": null, "fourth_percent": 0}, "nominal_atomic_percent": {"Ge": 15.38, "O": 69.23, "Ta": 15.38}, "method": "One cell of this glass, which learned potentials quenched from the melt and DFT then relaxed. One cell's values scatter about the glass's. Springs kept the hot anions from pairing. So fast a quench leaves more disorder than a real glass has, and the composition may really crystallise or unmix. VASP then calculated the cells in r²SCAN+rVV10 at one k-point, without spin. A cell counts as relaxed if no force is over 0.15 eV/Å. A learned potential proposes how the ions follow a strain or a field, and directions in which it slides are pinned. That can leave one cell's modulus a fifth too high. The moduli are Voigt's averages, an upper bound. Neighbours are counted within 1.32 times the cation's usual distance to its three nearest anions, and their means are over the cations. The mean bond length averages each kind of bond's median. The formation energy is from the elements' crystals and molecules, whose runs had their own cutoff and k-meshes, with no correction. The electrons' responses are plain r²SCAN's. The spectrum is of independent electrons on a finer mesh, with the empty bands raised by HSE06's shift. Tauc's line is fitted where α is 30,000 to 200,000 per cm, and no gap is given where it ends well below the cells' lowest transitions. The index is at 633 nm, from ε∞ in a finite field, with that spectrum's dispersion.", "check_against_measurements": {"summary": "Against measurements on dense films and bulk glasses of oxides and oxynitrides, this method's mean error, and its root-mean-square error in a change, were: density 1% low and 5% (45 cases); Young's modulus 18% low and 21% (29 cases); index 1% high and 3% (34 cases); dielectric constant κ 3% low and 37% (76 cases); Tauc gap 13% low and 23% (31 cases, and 1 with no value). Over amorphous materials of all sorts, they were 1% high and 2% for 50 bond lengths, and 1% high and 13% for 53 coordination numbers. No formation energy or thermal conductivity was compared.", "properties": {"density": {"bar": "met", "least_change_taken_as_resolved": "12%"}, "Young's modulus": {"bar": "missed, with an error in a change of 21% (23% among films), against a bar of 11% and 64% for predicting no change", "least_change_taken_as_resolved": "26%"}, "refractive index": {"bar": "missed, with an error in a change of 4.1% among films, against a bar of 3.5% and 19% for predicting no change", "least_change_taken_as_resolved": "7%"}, "dielectric constant κ": {"bar": "missed, with an error in a change of 37% (45% among films), against a bar of 15% and 90% for predicting no change", "least_change_taken_as_resolved": "57%"}, "Tauc gap": {"bar": "missed, with an error in a change of 23%, against a bar of 9% and 39% for predicting no change", "least_change_taken_as_resolved": "26%"}, "mean bond length": {"bar": "missed, with an error in a change of 2.7% among films, against a bar of 2% and 22% for predicting no change", "least_change_taken_as_resolved": "4%"}, "mean coordination number": {"bar": "missed, with an error in a change of 13% (15% among films), against a bar of 10% and 69% for predicting no change", "least_change_taken_as_resolved": "17%"}}}, "atoms_in_the_cell": {"Ge": 16, "O": 72, "Ta": 16}, "density_g_per_cm3": 6.022, "youngs_modulus_gpa": 73.825, "mean_coordination": 4.906, "mean_bond_length_angstrom": 1.864, "formation_energy_ev_per_atom": -2.417, "static_dielectric_constant": 12.439, "refractive_index": 1.929, "tauc_gap_ev": 5.011, "bulk_modulus_gpa": 51.209, "shear_modulus_gpa": 29.302, "electronic_dielectric_constant": 3.602, "hse06_gap_between_levels_at_gamma_ev": 4.862, "failures": [], "structure_from_the_learned_potential": {"cubic_cell_side_angstrom": 11.421, "positions_angstrom": {"Ge": [[5.656, 1.191, 9.058], [6.29, 10.45, 1.56], [10.947, 6.895, 6.16], [5.543, 1.411, 5.185], [8.476, 11.155, 5.431], [10.113, 1.802, 3.79], [11.144, 4.976, 10.995], [5.204, 5.426, 10.04], [10.265, 7.544, 9.228], [4.004, 8.737, 0.6], [1.639, 10.503, 1.499], [1.492, 9.268, 10.216], [7.542, 3.639, 8.772], [2.512, 3.988, 10.0], [4.648, 6.387, 2.721], [6.855, 1.895, 0.445]], "O": [[4.654, 6.809, 9.105], [10.316, 8.456, 2.963], [9.633, 6.263, 5.147], [10.713, 4.011, 6.729], [1.203, 7.15, 3.252], [9.504, 0.175, 4.006], [6.455, 5.852, 11.137], [8.047, 5.22, 2.458], [9.031, 11.315, 9.369], [5.552, 4.969, 3.046], [11.127, 0.615, 11.28], [7.967, 3.884, 10.422], [8.667, 7.076, 0.743], [3.039, 9.505, 1.847], [2.067, 0.73, 1.162], [0.443, 8.305, 9.206], [9.872, 4.622, 0.778], [8.711, 2.833, 3.668], [0.922, 5.881, 6.145], [4.191, 0.29, 5.22], [3.109, 4.105, 8.342], [10.068, 6.026, 10.029], [9.413, 2.682, 8.619], [4.791, 7.485, 4.044], [9.452, 0.952, 6.437], [7.327, 7.547, 3.222], [6.883, 7.369, 6.07], [2.341, 9.33, 4.817], [6.952, 2.068, 8.247], [9.891, 7.106, 7.539], [7.93, 9.806, 1.406], [8.996, 8.663, 9.592], [8.496, 10.066, 6.939], [5.87, 2.341, 3.766], [6.982, 3.403, 1.31], [1.13, 5.018, 9.901], [0.707, 9.573, 0.33], [6.912, 0.507, 5.685], [11.391, 1.065, 8.674], [3.984, 1.205, 8.478], [3.012, 8.464, 10.603], [5.74, 4.333, 8.708], [2.159, 11.218, 7.005], [3.536, 8.81, 7.505], [0.731, 10.428, 2.977], [2.845, 4.072, 5.66], [5.644, 9.911, 3.09], [2.086, 2.28, 10.184], [5.583, 1.884, 10.673], [3.866, 4.654, 10.9], [6.541, 8.509, 8.402], [7.941, 9.66, 4.528], [7.244, 4.649, 5.126], [1.515, 3.706, 1.243], [5.275, 9.341, 5.963], [5.319, 9.849, 0.233], [0.508, 6.104, 0.814], [8.083, 4.971, 7.736], [5.195, 2.743, 6.318], [6.342, 0.738, 1.641], [0.592, 4.445, 3.832], [6.317, 11.007, 9.01], [4.772, 7.304, 1.218], [11.06, 1.919, 2.299], [3.12, 5.569, 2.486], [11.287, 2.242, 5.068], [1.279, 2.403, 7.123], [11.307, 8.511, 5.599], [11.035, 3.04, 10.824], [1.926, 10.865, 9.591], [4.778, 6.001, 6.608], [8.469, 1.457, 11.413]], "Ta": [[3.383, 10.167, 6.052], [0.914, 3.98, 5.651], [9.855, 1.389, 10.142], [1.329, 5.346, 2.309], [0.697, 2.028, 0.774], [4.252, 4.24, 6.912], [7.895, 9.94, 8.648], [0.616, 8.753, 3.876], [8.086, 5.137, 0.578], [7.057, 3.811, 3.337], [6.276, 8.728, 4.433], [10.643, 2.129, 7.184], [5.112, 7.744, 7.514], [8.061, 5.912, 6.136], [8.652, 8.24, 2.147], [2.028, 0.999, 8.522]]}}, "structure_relaxed_by_dft": {"cubic_cell_side_angstrom": 11.283, "positions_angstrom": {"Ge": [[5.528, 1.157, 8.907], [6.146, 10.414, 1.548], [10.863, 6.858, 6.106], [5.487, 1.334, 5.12], [8.432, 10.892, 5.245], [10.088, 1.686, 3.667], [11.08, 4.961, 10.89], [5.198, 5.322, 9.969], [10.042, 7.428, 9.19], [3.965, 8.568, 0.552], [1.649, 10.368, 1.494], [1.408, 9.115, 10.109], [7.477, 3.549, 8.647], [2.477, 3.987, 9.919], [4.624, 6.284, 2.67], [6.791, 1.942, 0.443]], "O": [[4.635, 6.732, 9.108], [10.234, 8.444, 2.983], [9.554, 6.293, 5.049], [10.499, 3.991, 6.489], [1.194, 7.067, 3.247], [9.515, 0.033, 3.862], [6.596, 5.641, 10.917], [8.06, 5.194, 2.556], [8.723, 0.116, 9.176], [5.534, 4.915, 3.136], [10.894, 0.71, 11.038], [8.034, 3.429, 10.348], [8.602, 7.056, 0.913], [3.003, 9.297, 1.838], [2.097, 0.698, 1.03], [0.393, 8.095, 9.115], [9.934, 4.568, 0.958], [8.671, 2.699, 3.605], [0.969, 5.826, 6.088], [4.08, 0.304, 5.228], [3.081, 4.053, 8.256], [9.79, 5.917, 10.038], [9.223, 2.74, 8.348], [4.609, 7.432, 3.974], [9.241, 0.947, 6.235], [7.02, 7.422, 3.088], [6.806, 7.258, 5.953], [2.393, 9.152, 4.801], [6.849, 1.986, 8.085], [9.749, 6.962, 7.479], [7.791, 9.778, 1.4], [8.915, 8.69, 9.543], [8.445, 9.859, 6.771], [5.816, 2.318, 3.744], [6.961, 3.435, 1.351], [1.124, 5.051, 9.702], [0.634, 9.466, 0.366], [6.781, 0.228, 5.4], [11.148, 1.102, 8.527], [3.851, 1.174, 8.338], [2.931, 8.305, 10.452], [5.672, 4.201, 8.642], [1.939, 11.083, 6.886], [3.467, 8.753, 7.573], [0.825, 10.405, 3.024], [2.862, 4.016, 5.539], [5.523, 9.882, 3.101], [2.013, 2.271, 10.07], [5.523, 1.886, 10.508], [3.856, 4.573, 10.842], [6.567, 8.334, 8.309], [7.949, 9.351, 4.279], [7.301, 4.507, 5.193], [1.431, 3.783, 0.995], [5.178, 9.193, 5.967], [5.244, 9.725, 0.203], [0.564, 6.233, 0.721], [7.934, 5.052, 7.822], [5.177, 2.656, 6.27], [6.075, 0.837, 1.616], [0.588, 4.371, 3.713], [6.098, 10.798, 8.761], [4.755, 7.108, 1.105], [11.047, 1.887, 2.215], [3.095, 5.451, 2.43], [11.234, 2.129, 4.972], [1.246, 2.451, 7.033], [11.219, 8.5, 5.623], [10.848, 3.098, 10.567], [1.812, 10.714, 9.475], [4.713, 5.956, 6.571], [8.383, 1.238, 0.259]], "Ta": [[3.299, 10.05, 6.083], [0.925, 3.938, 5.531], [9.519, 1.628, 10.056], [1.292, 5.358, 2.218], [0.732, 1.988, 0.612], [4.23, 4.168, 6.833], [7.801, 9.88, 8.496], [0.643, 8.701, 3.869], [8.162, 5.124, 0.7], [7.05, 3.747, 3.388], [6.108, 8.605, 4.376], [10.465, 2.099, 6.988], [5.046, 7.665, 7.494], [8.052, 5.882, 6.151], [8.491, 8.291, 2.302], [1.891, 0.988, 8.401]]}}, "run_times": ["melt and quench on the learned potential PET-MAD-S 1.6 (with VASP's single points, to correct its pressure), 6 runs (104 atoms): 7,595 to 14,475 s each on 4 vCPUs (AMD EPYC, Intel Xeon).", "r²SCAN+rVV10 relaxation in VASP, 6 runs (104 atoms): 1,146 to 3,956 s each on 16 vCPUs (AMD EPYC, Intel Xeon).", "r²SCAN response to a field in VASP, 4 runs (104 atoms): 1,537 to 3,953 s each on 16 vCPUs (AMD EPYC, Intel Xeon).", "r²SCAN response to a field in VASP (again, by damped steps, as the Born charges had missed their sum rule) (104 atoms): 3,497 s on 16 vCPUs (AMD EPYC).", "r²SCAN+rVV10 force constants in VASP, 4 runs (104 atoms): 875 to 1,593 s each on 16 vCPUs (AMD EPYC).", "r²SCAN+rVV10 elastic constants in VASP, 5 runs (104 atoms): 1,639 to 2,736 s each on 16 vCPUs (AMD EPYC).", "HSE06 levels in VASP, 4 runs (104 atoms): 273 to 478 s each on 16 vCPUs (AMD EPYC, Intel Xeon).", "r²SCAN optical spectrum in VASP, 4 runs (104 atoms): 564 to 1,170 s each on 16 vCPUs (AMD EPYC, Intel Xeon).", "r²SCAN+rVV10 elastic constants in VASP, with no result: 1,988 s on 16 vCPUs (AMD EPYC)."]}